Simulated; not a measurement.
{"formula": "Ca2Ag3USe6", "space_group": "C2/m", "property": "band gap", "method": {"name": "HSE06, without phonons or spin–orbit coupling", "program": "dft", "known_error": "We have no test on such magnets, and in our tests on four magnetic dioxides of actinides HSE06 missed the measured gap by 0.3 eV on average."}, "notes": ["Whether the gap is direct is judged in the zone of the magnetic cell, which is twice as large as the crystal's primitive cell and folds its bands.", "Spin–orbit coupling, which is left out, splits a partly filled f shell, and may change this gap markedly.", "The remaining notes are on the crystal's structure and ground state.", "A partly filled 5f shell has several states in r²SCAN, and a calculation can end in one that is up to 0.1 eV per atom above the lowest, with another gap and another ranking of the magnetic orders.", "The ground state's moments on uranium are the spins alone, without the orbital moments that spin–orbit coupling brings. The real moments on uranium, and their order, may be quite different, or they may vanish.", "r²SCAN puts the filled 5f levels of uranium too high and the empty ones too low, so the real gap may be much wider than r²SCAN's.", "r²SCAN+rVV10 can choose the wrong magnetic order, or give one to a crystal that really has none."], "caution": "The crystal's structure or ground state is in some doubt; see the notes after the results.", "values": {"band_gap_eV": 1.51, "gap_type": "indirect", "least_direct_gap_eV": 1.61, "band_gap_with_spin_orbit_eV": null}, "structure": {"cell": {"a": 7.226, "b": 12.619, "c": 6.65, "beta": 110.23}, "sites": [["Ag", "2a", 0, 0, 0], ["Ag", "4g", 0, 0.3427, 0], ["Ca", "4h", 0, 0.1692, 0.5], ["U", "2d", 0, 0.5, 0.5], ["Se", "4i", 0.2543, 0, 0.738], ["Se", "8j", 0.2397, 0.3409, 0.7546]], "relaxed_in": "r²SCAN+rVV10", "starting_structure": "a calculated one from the Alexandria database"}, "ground_state": {"method": "r²SCAN+rVV10", "program": "dft", "energy_above_hull_meV_per_atom": 31, "band_gap_eV": 0.86, "band_gap_with_spin_orbit_eV": 0.83, "magnetic_order": "antiferromagnetic"}, "notes_on_the_results": {"notes": ["HSE06 with spin–orbit coupling isn't set up here for magnets. The change that the coupling makes in r²SCAN+rVV10 would leave a gap of 1.48 eV, but what it does to this partly filled shell there needn't hold in HSE06.", "The remaining notes are on the crystal's structure and ground state.", "The crystal's relaxation moved far from the starting structure."]}, "run_times": {"this_property": ["HSE06 single point with band energies, 2 runs (24 atoms, 12 k-points, bands at 8 k-points, spin-polarised): 11 min each on 32 vCPUs (Intel Xeon).", "PBEsol+U single point, 2 runs (24 atoms, 9 k-points, spin-polarised): 49 to 82 s each on 4 vCPUs (Intel Xeon).", "PBEsol+U search for the lowest filling of the orbitals (24 atoms, 9 k-points, spin-polarised, light settings): 53 s on 4 vCPUs (Intel Xeon).", "Together these used 12 vCPU-hours."]}}